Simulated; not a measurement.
{"formula": "GaSe2", "space_group": "Pm", "property": "phonon spectrum", "method": {"name": "harmonic phonons by finite displacements in r²SCAN+rVV10", "program": "Our DFT code for the forces and phonopy 4.13 for the interpolation, with our own scripts for the force constants and sums", "known_error": "In our tests of r²SCAN, 11 of 136 crystals with a measured structure had an imaginary mode, and in 7 crystals whose lowest mode was at 20i to 73i cm⁻¹, VASP's lay within 9 cm⁻¹ of it."}, "notes": ["The force constants are from frozen waves at 8 distinct wavevectors, on a superlattice that is at least 7 Å across.", "The LO–TO splitting is from Born charges and ε∞ found by perturbation theory in our DFT code with r²SCAN.", "The optical frequencies at Γ are without the shift of the longitudinal modes.", "The zone's boundary is listed only where a wave doubles the cell.", "A negative frequency is an imaginary one.", "Wavevectors q are in the reciprocal axes of the conventional cell."], "caution": "Some of these results are doubtful; see the notes after them.", "values": {"has_imaginary_modes": true, "most_imaginary_frequency_cm-1": -16, "most_imaginary_at": "q = (0, 0, 1/2)", "highest_frequency_cm-1": 300, "optical_frequencies_at_gamma_cm-1": [37, 50, 75, 82, 103, 110, 166, 169, 175, 193, 201, 212, 239, 259, 291], "highest_longitudinal_frequency_at_gamma_cm-1": 300, "frequencies_at_zone_boundary_cm-1": {"q = (0, 0, 1/2)": [-16, 39, 40, 47, 65, 77, 77, 87, 120, 163, 165, 174, 193, 201, 227, 249, 260, 296], "q = (1/2, 0, 0)": [14, 31, 31, 55, 66, 76, 78, 97, 120, 167, 170, 179, 193, 198, 220, 262, 266, 297], "q = (1/2, 0, 1/2)": [17, 35, 44, 49, 62, 77, 80, 94, 124, 168, 169, 177, 193, 199, 228, 257, 271, 299], "q = (0, 1/2, 1/2)": [27, 76, 82, 85, 91, 114, 116, 125, 137, 161, 168, 192, 193, 200, 226, 233, 252, 279], "q = (0, 1/2, 0)": [40, 72, 80, 83, 86, 110, 113, 128, 141, 159, 168, 190, 192, 203, 232, 236, 252, 276], "q = (1/2, 1/2, 1/2)": [41, 79, 82, 83, 90, 116, 120, 121, 139, 167, 172, 190, 192, 202, 231, 246, 253, 287], "q = (1/2, 1/2, 0)": [49, 77, 81, 84, 87, 110, 115, 124, 140, 164, 172, 192, 195, 203, 233, 245, 256, 279]}, "dispersion_cm-1": {"(ζ, 0, 0)": {"ζ = 0": [0, 0, 0, 37, 50, 75, 83, 103, 111, 168, 169, 178, 193, 202, 213, 259, 261, 291], "ζ = 1/24*": [-5, 2, 9, 37, 51, 75, 83, 102, 111, 168, 169, 178, 193, 202, 213, 259, 261, 291], "ζ = 1/8*": [6, 9, 22, 35, 53, 75, 82, 102, 113, 168, 169, 178, 193, 201, 214, 259, 262, 292], "ζ = 1/4*": [10, 22, 33, 38, 59, 76, 80, 100, 116, 168, 169, 178, 193, 200, 217, 260, 264, 294], "ζ = 3/8*": [13, 29, 31, 50, 64, 76, 79, 98, 119, 167, 170, 179, 193, 199, 219, 261, 265, 296], "ζ = 1/2": [14, 31, 31, 55, 66, 76, 78, 97, 120, 167, 170, 179, 193, 198, 220, 262, 266, 297]}, "(0, ζ, 0)": {"ζ = 0": [0, 0, 0, 38, 52, 75, 82, 103, 110, 166, 175, 184, 201, 212, 226, 239, 259, 291], "ζ = 1/8*": [-27, 17, 46, 64, 74, 82, 89, 102, 108, 164, 171, 188, 199, 208, 228, 238, 258, 288], "ζ = 1/6*": [-29, 24, 58, 74, 80, 89, 94, 105, 107, 162, 169, 190, 197, 206, 229, 237, 257, 287], "ζ = 1/4*": [-24, 36, 73, 86, 88, 96, 107, 111, 122, 160, 165, 188, 197, 203, 229, 237, 255, 283], "ζ = 3/8*": [27, 53, 79, 85, 95, 106, 113, 128, 141, 156, 163, 187, 195, 202, 230, 237, 253, 278], "ζ = 1/2": [40, 72, 80, 83, 86, 110, 113, 128, 141, 159, 168, 190, 192, 203, 232, 236, 252, 276]}, "(0, 0, ζ)": {"ζ = 0": [0, 0, 0, 37, 50, 75, 83, 103, 110, 168, 169, 176, 193, 202, 223, 247, 259, 298], "ζ = 1/8*": [-4, 10, 24, 38, 52, 76, 80, 100, 113, 168, 169, 176, 193, 202, 223, 247, 259, 298], "ζ = 1/4*": [-9, 21, 39, 44, 57, 74, 76, 95, 117, 166, 167, 175, 193, 201, 225, 248, 259, 297], "ζ = 3/8*": [-14, 32, 39, 51, 63, 74, 77, 90, 119, 164, 166, 174, 193, 201, 226, 249, 260, 297], "ζ = 1/2": [-16, 39, 40, 47, 65, 77, 77, 87, 120, 163, 165, 174, 193, 201, 227, 249, 260, 296]}}, "density_of_states": {"bin_width_cm-1": 20, "percent_of_modes": [1, 6, 6, 10, 11, 10, 5, 3, 11, 11, 5, 7, 8, 2, 5], "percent_imaginary": 0.6}, "mean_frequency_cm-1": null, "zero_point_energy_meV_per_atom": null, "vibrational_entropy_J_per_K_mol_atoms": null, "isochoric_heat_capacity_J_per_K_mol_atoms": null}, "structure": {"cell": {"a": 5.867, "b": 3.723, "c": 7.082, "beta": 102.98}, "sites": [["Ga", "1a", 0, 0, 0], ["Ga", "1b", 0.2765, 0.5, 0.7404], ["Se", "1a", 0.2922, 0, 0.4964], ["Se", "1a", 0.4132, 0, 0.9957], ["Se", "1a", 0.9043, 0, 0.3063], ["Se", "1b", 0.8606, 0.5, 0.7764]], "relaxed_in": "r²SCAN+rVV10", "starting_structure": "a calculated one from the Alexandria database"}, "ground_state": {"method": "r²SCAN+rVV10", "program": "our DFT code", "energy_above_hull_meV_per_atom": 105, "magnetic_order": "none"}, "notes_on_the_results": {"notes": ["There are imaginary modes at 1 of the 8 wavevectors that were calculated. The lowest calculated mode is 16i cm⁻¹ at q = (0, 0, 1/2). It has 70% of its kinetic energy on Se and 30% on Ga, and moves the atoms mostly along b. Se moves furthest. So the crystal would probably distort at 0 K, unless zero-point motion prevents it. Heat can make such a structure stable, which harmonic phonons can't show. The interpolation between the waves goes down to 29i cm⁻¹, which may be its own error.", "The sums over the modes don't count as values, since they need every mode to be real. With every imaginary mode, which is 0.6% of all, taken as a real one of the same size, the sums over the zone give a mean frequency of 148 cm⁻¹, a zero-point energy of 27.5 meV per atom, and at 298 K an entropy of 38.5 and a heat capacity of 23.7 J/(K·mol of atoms). The lowest gap in the spectrum runs from 142 to 156 cm⁻¹.", "The dispersion's lines are in the reciprocal axes of the conventional cell, and run from Γ up to the wave that doubles the primitive cell. A point with * is interpolated, which is least sure for the lowest branches, and can make a real mode imaginary. At ζ = 0 the longitudinal modes have their shift for that direction. On a superlattice under 10 Å across, a low mode with * can be off by half or more, as one was in our test of HfVGe. A mode with * that lies below the lowest calculated one may be the interpolation's own error. Here the interpolation may well make the lowest modes too soft.", "The remaining notes are on the crystal's structure and ground state.", "The crystal's relaxation began in space group P1 with 6 atoms in the primitive cell, and ended within 0.03 Å of the higher symmetry of space group Pm.", "In r²SCAN+rVV10, a gap as narrow as this crystal's is often half the real one, or less."]}, "run_times": {"this_property": ["Our DFT code, r²SCAN+rVV10 single point (6 atoms, 384 k-points): 55 s on 4 vCPUs (Intel Xeon).", "Our DFT code, r²SCAN+rVV10 single point, 100 runs: from 8 s (6 atoms, 384 k-points) to 65 s (12 atoms, 192 k-points) on 16 vCPUs, summing to 56 min.", "Our DFT code, r²SCAN DFPT permittivity and Born charges with their ground state (6 atoms, 280 k-points, further k-points of its own for the field's response): 3.8 min on 16 vCPUs (Intel Xeon).", "phonopy, phonon spectrum and thermal properties from given force constants (6 atoms): 2 s on 4 vCPUs (AMD EPYC).", "phonopy, phonon density of states from given force constants (6 atoms): 2 s on 4 vCPUs (AMD EPYC).", "phonopy, phonon dispersion from given force constants (6 atoms): 2 s on 4 vCPUs (AMD EPYC).", "Together these used 16 vCPU-hours."]}}